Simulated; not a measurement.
{"formula": "Pd8Ge", "space_group": "I4/mmm", "property": "surface energy and work function", "of": {"face": "(3 0 1)", "termination": "Pd8Ge, with Pd8Ge at 2.25 Å beneath it as cut"}, "method": {"name": "r²SCAN on a slab", "program": "dft", "known_error": "In our r²SCAN tests, work functions were 0.2 eV too low on average and up to 0.7 (37 faces of 16 crystals), and five elements' mean surface energies within 21% of measurement; compounds' are untested."}, "notes": ["The surface stress is rough: in our test on one face of a metal, it went from 0.8 to 1.9 N/m with the mesh and the thickness.", "The cut breaks 35.5 Pd–Pd (2.70 to 2.81 Å) and 10.1 Pd–Ge (2.72 to 2.74 Å) bonds per nm², for the two new faces together.", "The slab is bare and stoichiometric. A learned potential (PET-OMat) chose its cut and starting positions, from which r²SCAN relaxed it. A reconstruction may have been missed, and no other thickness was tried."], "structure": {"cell": {"a": 8.233, "c": 3.933}, "sites": [["Pd", "8h", 0.3361, 0.3361, 0], ["Pd", "8i", 0.3305, 0, 0], ["Ge", "2a", 0, 0, 0]], "relaxed_in": "r²SCAN", "starting_structure": "a calculated one from the Alexandria database", "slab": {"atoms": 45, "thickness_A": 11.3, "surface_cell": {"a": 8.23, "b": 8.29, "gamma": 60.2}}}, "values": {"surface_energy_J_per_m2": 1.38, "work_function_eV": 5.05, "tensile_surface_stress_averaged_over_directions_N_per_m": 2.4, "outer_atoms_move_out_from_slab_middle_A": {"Pd": 0.0, "Ge": -0.2}}, "ground_state": {"method": "r²SCAN", "program": "dft", "energy_above_hull_meV_per_atom": 42, "magnetic_order": "none"}, "run_times": {"this_property": ["The learned potential PET-OMat, first guess at the structure, which DFT may not use (9 atoms): 8 s on 4 vCPUs (AMD EPYC).", "The learned potential PET-OMat, screening and relaxations of candidate slabs, 3 runs (at most 112 atoms): from 61 s (1 face) to 3.9 min (13 faces) on 16 vCPUs, summing to 6.0 min.", "r²SCAN relaxation in a fixed cell, 4 runs (cell with vacuum): from 45 s (27 atoms, 50 k-points, 5 steps) to 79 s (54 atoms, 25 k-points, 6 steps) on 16 vCPUs (AMD EPYC), summing to 3.6 min.", "r²SCAN single point, 6 runs: from 34 s (9 atoms, 2,352 k-points) to 1.8 min (18 atoms, 784 k-points) on 16 vCPUs (AMD EPYC), summing to 7.0 min.", "r²SCAN single point, 2 runs (9 atoms): 62 s (1,421 k-points) and 2.0 min (1,568 k-points) on 4 vCPUs (AMD EPYC).", "Together these used 4.6 vCPU-hours.", "These runs were for 4 cuts of its faces together."]}}